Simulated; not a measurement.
{"formula": "PtTe", "space_group": "R-3m", "property": "pair of antisites", "of": {"defect": "Pt and Te on each other's sites", "charge": 0}, "method": {"name": "r²SCAN+rVV10 supercell, relaxed in a fixed cell", "program": "dft", "known_error": "It wasn't checked against measurement; in seven tests a larger cell changed it by up to 0.34 eV, and may change it by more where the two atoms aren't neighbours or leave their sites."}, "notes": ["Two nearby atoms of unlike elements, from among Pt and Te, were exchanged in a supercell of 48 atoms that repeats every 10.7 Å, and all atoms were relaxed in the fixed cell.", "The values leave out spin–orbit coupling."], "caution": "The crystal's structure or ground state is in some doubt; see the notes after the results.", "structure": {"cell": {"a": 3.964, "c": 20.212}, "sites": [["Pt", "6c", 0, 0, 0.1301], ["Te", "6c", 0, 0, 0.4024]], "relaxed_in": "r²SCAN+rVV10", "starting_structure": "a measured one from the Crystallography Open Database"}, "values": {"energy_to_exchange_two_nearby_atoms_eV": 2.46}, "ground_state": {"method": "r²SCAN+rVV10", "program": "dft", "energy_above_hull_meV_per_atom": 0, "magnetic_order": "none"}, "notes_on_the_results": {"notes": ["The pair is Pt–Te (2.60 Å), whose exchange takes 2.46 eV.", "The mean distance to the atoms that were nearest to each site goes from 2.66 to 2.95 Å with Te on Pt's site (4 Pt and 2 Te, which end at 2.57 to 3.46 Å) and from 2.60 to 2.77 Å with Pt on Te's site (1 Te and 2 Pt, which end at 2.57 to 2.87 Å). The distances that shorten by 0.4 Å or more, to under 3.6 Å, are 1 Pt–Te from 3.61 to 2.73 Å, 2 Pt–Te from 3.61 to 2.93 Å and 2 Pt–Te from 3.96 to 3.38 Å. Besides, 1 Te and 1 Pt move by 0.7 to 0.8 Å.", "A learned potential (PET-OMat) gave DFT its first guess, and found no other low minimum by pushing the atoms around this pair, leaving aside any in which it goes back.", "The remaining notes are on the crystal's structure and ground state.", "Learned potentials relaxed some other structures of this formula and put them higher, and DFT didn't calculate them, so one may still be lower."]}, "run_times": {"this_property": ["The learned potential PET-OMat, relaxations of a supercell with an antisite pair (48 atoms, 1 defect position): 19 s on 16 vCPUs (Intel Xeon).", "r²SCAN+rVV10 relaxation in a fixed cell, 2 runs (48 atoms, 16 k-points): 69 s (4 steps) and 86 s (5 steps) on 16 vCPUs (AMD EPYC).", "r²SCAN+rVV10 single point, 4 runs: from 27 s (4 atoms, 1,800 k-points) to 6.4 min (48 atoms, 150 k-points) on 16 vCPUs (AMD EPYC), summing to 10 min.", "r²SCAN+rVV10 single point (4 atoms, 192 k-points): 9 s on 4 vCPUs (AMD EPYC).", "Together these used 3.5 vCPU-hours.", "Its runs, timed or not, include those on the perfect crystal."]}}